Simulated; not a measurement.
{"formula": "Pd8Cu", "space_group": "I4/mmm", "property": "relaxed structure and formation energy", "method": {"name": "r²SCAN", "program": "dft", "known_error": "On alloys and other crystals with few anions or none in our tests, it missed measured formation enthalpies by 0.05 eV per atom and volumes by 1.5% on average. Its competing phases and elements may have used one too. Put on one zero, their energies agreed within 0.13 meV per atom in nine of ten, but about one magnetic run in fifty ended in another state."}, "notes": ["A learned potential took the relaxation's first steps, and DFT finished it. No distortion of lower symmetry was looked for, except any that an order of spins or orbitals brings, so the crystal may be unstable against one.", "The hull is built from a list of measured and predicted phases of these elements, in the same method. Most of those were relaxed by a learned potential and then loosely by DFT, which in a few left the potential's cell as it was.", "In our tests the cohesive energies of 22 transition metals missed by 0.4 eV per atom on average, and a compound carries its elements' errors in proportion.", "The states at the Fermi level are averaged over about 0.1 eV.", "A label such as Pd1 counts that element's sites, in the structure's order.", "The formation energy is relative to fcc Pd (ferromagnetic in r²SCAN, unlike the real metal; the moments lower it by about 10 meV per atom) and fcc Cu.", "Our list of phases has no other structure of this formula, so none was compared."], "caution": "Some of these results are doubtful; see the notes after them.", "structure": {"cell": {"a": 8.233, "c": 3.872}, "sites": [["Pd", "8h", 0.3369, 0.3369, 0], ["Pd", "8i", 0.3298, 0, 0], ["Cu", "2a", 0, 0, 0]], "relaxed_in": "r²SCAN", "before_relaxation": {"source": "a calculated one from the Alexandria database", "space_group": "I4/mmm", "cell": {"a": 8.329, "c": 3.918}, "sites": [["Pd", "8h", 0.3366, 0.3366, 0], ["Pd", "8i", 0.33, 0, 0], ["Cu", "2a", 0, 0, 0]]}}, "values": {"formation_energy_eV_per_atom": -0.026, "energy_above_hull_meV_per_atom": 2, "cohesive_energy_eV_per_atom": 4.1, "band_gap_eV": 0.0, "states_at_fermi_level_per_eV_per_atom": 1.37, "unenhanced_sommerfeld_coefficient_mJ_per_K2_per_mol_of_atoms": 3.22, "density_g_per_cm3": 11.58, "volume_Å3_per_atom": 14.58, "magnetic_order": "ferromagnetic", "kind_of_order_is_decided_in_this_method": false, "net_moment_μB_per_formula_unit": 0.43, "dimensions_of_bonding": 3, "is_polar": false, "nearest_neighbours_Å": {"Pd–Pd": 2.69, "Pd–Cu": 2.71}, "neighbours": {"Pd1": "10 Pd at 2.69 to 2.80 Å and 2 Cu at 2.71 Å [cuboctahedron]", "Pd2": "1 Cu at 2.72 Å and 11 Pd (4 at 2.73, 6 at 2.77 and 1 at 2.80 Å) [cuboctahedron]", "Cu": "12 Pd (8 at 2.71 and 4 at 2.72 Å) [cuboctahedron]"}, "shortest_distances_of_other_pairs_Å": {"Cu–Cu": 3.87}, "lowest_mixture_of_other_formulas": [{"formula": "Pd", "share_of_atoms": 0.778}, {"formula": "PdCu", "space_group": "Pm-3m", "share_of_atoms": 0.222, "formation_energy_eV_per_atom": -0.124, "structure_is_from": "the Materials Project"}], "energy_above_that_mixture_meV_per_atom": 2}, "notes_on_the_results": {"notes": ["The relaxed crystal is itself among the listed phases, one from Alexandria.", "The magnetic order is undecided, since the lowest states are too close to rank with confidence. DFT often gives a metal weak moments that the real one lacks, so this one's may not be real."]}, "run_times": {"relaxation_and_ground_state": ["The learned potential PET-MAD, first guess at the structure, which DFT may not use (9 atoms): 12 s on 4 vCPUs (AMD EPYC).", "r²SCAN single point, 7 runs (9 atoms): from 10 s (320 k-points, light settings) to 39 s (648 k-points, spin-polarised) on 4 vCPUs (AMD EPYC), summing to 2.5 min.", "r²SCAN single point, 4 runs (spin-polarised, light settings): from 19 s (18 atoms, 160 k-points) to 44 s (9 atoms, 320 k-points) on 16 vCPUs (AMD EPYC), summing to 1.9 min.", "r²SCAN relaxation, 2 runs (9 atoms, 320 k-points, spin-polarised, 4 steps): 15 s each on 16 vCPUs (AMD EPYC).", "r²SCAN single point with band energies (9 atoms, 648 k-points, bands at 159 k-points, spin-polarised): 25 s on 16 vCPUs (AMD EPYC).", "Together these used 56 vCPU-minutes."]}}